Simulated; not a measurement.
{"series": "Core levels after a step on hydroxylated monoclinic ZrO₂(-111), with 4.5 bridging OH per nm²: H₂O replaces one NMe₂ of grafted Zr(NMe₂)₄", "what_changes": "the number of ligands lost to the surface before", "about": "These values are gathered from the members' own records, and the series may have further members that aren't given here. A pair of members is compared in the methods that have both. The methods disagree on it if two put it in opposite orders, each by more than any stated margin, and it's otherwise too close to tell if one is within that margin. Signs are counted likewise. A percentage is null where the mean size is within the margin. Agreement between methods doesn't show that they're right.", "quantities": [{"quantity": "Zr 3d5/2 binding energy from the clean face's vacuum level, in eV", "methods_and_checks": ["Plane-wave PAW DFT in VASP 6.6.1, as the difference of total energies with and without a core hole, corrected on a surface for the hole's periodic images. Each functional takes the same structure, which r²SCAN+rVV10 in our DFT code relaxed, mostly from a learned potential's proposal. Each element's binding energies are tied to one measured line, so the functionals' agreement on their size shows little, and it's their changes between members that test them. The runs have a frozen core, and on our test molecules r²SCAN's 2p shifts of Al, Si, P and S were on average 6 to 7% larger than all-electron PySCF's, by up to 0.6 eV, and some metals' were off by as large a share or more. A small shift whose initial- and final-state parts nearly cancel can be off by a larger one. A member with unlike atoms of an element gives the sort that its note names. Unless the quantity names an element, that atom can be of another element from one member to the next, as the one that binds comes first. Outside metals each face has its own zero, its vacuum level, so a change of binding energy between faces includes that of their potentials, and spectra wouldn't show it as it stands. Members can differ in their site and coverage, and their own records have the known errors."], "members": [{"member": "1", "note": "3d5/2 of Zr in C4H13N2OZr, bonded to 2 N and O, and to 2 O of the surface; its sort is unchecked against measurements", "r²SCAN": 185.57, "HSE06": 185.57, "PBEsol": 185.29}, {"member": "2", "note": "3d5/2 of Zr in C2H7NOZr, bonded to O and N, and to 3 O of the surface; its sort is unchecked against measurements", "r²SCAN": 185.76, "HSE06": 185.74, "PBEsol": 185.47}], "agreement": {"margin": 0.1, "all methods": {"on_each_member's_sign": {"agree": 2, "disagree": 0}, "on_each_pair's_order": {"agree": 1, "disagree": 0}}, "HSE06 against r²SCAN": {"on_each_member's_sign": {"agree": 2, "disagree": 0}, "on_each_pair's_order": {"agree": 1, "disagree": 0}, "mean_difference": -0.01, "mean_absolute_difference_as_percent_of_the_mean_size": 0.0, "mean_absolute_difference_in_changes_between_members_as_percent_of_their_mean_size": 10.5}, "PBEsol against r²SCAN": {"on_each_member's_sign": {"agree": 2, "disagree": 0}, "on_each_pair's_order": {"agree": 1, "disagree": 0}, "mean_difference": -0.285, "mean_absolute_difference_as_percent_of_the_mean_size": 0.2, "mean_absolute_difference_in_changes_between_members_as_percent_of_their_mean_size": 5.3}}}, {"quantity": "O 1s binding energy from the clean face's vacuum level, in eV", "methods_and_checks": ["Plane-wave PAW DFT in VASP 6.6.1, as the difference of total energies with and without a core hole, corrected on a surface for the hole's periodic images. Each functional takes the same structure, which r²SCAN+rVV10 in our DFT code relaxed, mostly from a learned potential's proposal. Each element's binding energies are tied to one measured line, so the functionals' agreement on their size shows little, and it's their changes between members that test them. The runs have a frozen core, and on our test molecules r²SCAN's 2p shifts of Al, Si, P and S were on average 6 to 7% larger than all-electron PySCF's, by up to 0.6 eV, and some metals' were off by as large a share or more. A small shift whose initial- and final-state parts nearly cancel can be off by a larger one. A member with unlike atoms of an element gives the sort that its note names. Unless the quantity names an element, that atom can be of another element from one member to the next, as the one that binds comes first. Outside metals each face has its own zero, its vacuum level, so a change of binding energy between faces includes that of their potentials, and spectra wouldn't show it as it stands. Members can differ in their site and coverage, and their own records have the known errors."], "members": [{"member": "1", "note": "1s of O in C4H13N2OZr, bonded to H and Zr, and to Zr of the surface; its sort is unchecked against measurements", "r²SCAN": 536.7, "HSE06": 536.72, "PBEsol": 536.7}, {"member": "2", "note": "1s of O in C2H7NOZr, bonded to H and Zr; its sort is unchecked against measurements", "r²SCAN": 536.09, "HSE06": 536.05, "PBEsol": 536.15}], "agreement": {"margin": 0.1, "all methods": {"on_each_member's_sign": {"agree": 2, "disagree": 0}, "on_each_pair's_order": {"agree": 1, "disagree": 0}}, "HSE06 against r²SCAN": {"on_each_member's_sign": {"agree": 2, "disagree": 0}, "on_each_pair's_order": {"agree": 1, "disagree": 0}, "mean_difference": -0.01, "mean_absolute_difference_as_percent_of_the_mean_size": 0.0, "mean_absolute_difference_in_changes_between_members_as_percent_of_their_mean_size": 9.8}, "PBEsol against r²SCAN": {"on_each_member's_sign": {"agree": 2, "disagree": 0}, "on_each_pair's_order": {"agree": 1, "disagree": 0}, "mean_difference": 0.03, "mean_absolute_difference_as_percent_of_the_mean_size": 0.0, "mean_absolute_difference_in_changes_between_members_as_percent_of_their_mean_size": 9.8}}}, {"quantity": "N 1s binding energy from the clean face's vacuum level, in eV", "methods_and_checks": ["Plane-wave PAW DFT in VASP 6.6.1, as the difference of total energies with and without a core hole, corrected on a surface for the hole's periodic images. Each functional takes the same structure, which r²SCAN+rVV10 in our DFT code relaxed, mostly from a learned potential's proposal. Each element's binding energies are tied to one measured line, so the functionals' agreement on their size shows little, and it's their changes between members that test them. The runs have a frozen core, and on our test molecules r²SCAN's 2p shifts of Al, Si, P and S were on average 6 to 7% larger than all-electron PySCF's, by up to 0.6 eV, and some metals' were off by as large a share or more. A small shift whose initial- and final-state parts nearly cancel can be off by a larger one. A member with unlike atoms of an element gives the sort that its note names. Unless the quantity names an element, that atom can be of another element from one member to the next, as the one that binds comes first. Outside metals each face has its own zero, its vacuum level, so a change of binding energy between faces includes that of their potentials, and spectra wouldn't show it as it stands. Members can differ in their site and coverage, and their own records have the known errors."], "members": [{"member": "1", "note": "1s of N in C4H13N2OZr, bonded to 2 C and Zr, and to Zr of the surface; its sort is unchecked against measurements", "r²SCAN": 402.6, "HSE06": 402.69, "PBEsol": 402.77}, {"member": "2", "note": "1s of N in C2H7NOZr, bonded to 2 C and Zr, and to Zr of the surface; its sort is unchecked against measurements", "r²SCAN": 402.18, "HSE06": 402.25, "PBEsol": 402.38}], "agreement": {"margin": 0.1, "all methods": {"on_each_member's_sign": {"agree": 2, "disagree": 0}, "on_each_pair's_order": {"agree": 1, "disagree": 0}}, "HSE06 against r²SCAN": {"on_each_member's_sign": {"agree": 2, "disagree": 0}, "on_each_pair's_order": {"agree": 1, "disagree": 0}, "mean_difference": 0.08, "mean_absolute_difference_as_percent_of_the_mean_size": 0.0, "mean_absolute_difference_in_changes_between_members_as_percent_of_their_mean_size": 4.8}, "PBEsol against r²SCAN": {"on_each_member's_sign": {"agree": 2, "disagree": 0}, "on_each_pair's_order": {"agree": 1, "disagree": 0}, "mean_difference": 0.185, "mean_absolute_difference_as_percent_of_the_mean_size": 0.0, "mean_absolute_difference_in_changes_between_members_as_percent_of_their_mean_size": 7.1}}}, {"quantity": "C 1s binding energy from the clean face's vacuum level, in eV", "methods_and_checks": ["Plane-wave PAW DFT in VASP 6.6.1, as the difference of total energies with and without a core hole, corrected on a surface for the hole's periodic images. Each functional takes the same structure, which r²SCAN+rVV10 in our DFT code relaxed, mostly from a learned potential's proposal. Each element's binding energies are tied to one measured line, so the functionals' agreement on their size shows little, and it's their changes between members that test them. The runs have a frozen core, and on our test molecules r²SCAN's 2p shifts of Al, Si, P and S were on average 6 to 7% larger than all-electron PySCF's, by up to 0.6 eV, and some metals' were off by as large a share or more. A small shift whose initial- and final-state parts nearly cancel can be off by a larger one. A member with unlike atoms of an element gives the sort that its note names. Unless the quantity names an element, that atom can be of another element from one member to the next, as the one that binds comes first. Outside metals each face has its own zero, its vacuum level, so a change of binding energy between faces includes that of their potentials, and spectra wouldn't show it as it stands. Members can differ in their site and coverage, and their own records have the known errors."], "members": [{"member": "1", "note": "1s of C in C4H13N2OZr, bonded to 3 H and N; its sort is unchecked against measurements", "r²SCAN": 290.08, "HSE06": 290.11, "PBEsol": 290.03}, {"member": "2", "note": "1s of C in C2H7NOZr, bonded to 3 H and N; its sort is unchecked against measurements", "r²SCAN": 289.71, "HSE06": 289.72, "PBEsol": 289.69}], "agreement": {"margin": 0.1, "all methods": {"on_each_member's_sign": {"agree": 2, "disagree": 0}, "on_each_pair's_order": {"agree": 1, "disagree": 0}}, "HSE06 against r²SCAN": {"on_each_member's_sign": {"agree": 2, "disagree": 0}, "on_each_pair's_order": {"agree": 1, "disagree": 0}, "mean_difference": 0.02, "mean_absolute_difference_as_percent_of_the_mean_size": 0.0, "mean_absolute_difference_in_changes_between_members_as_percent_of_their_mean_size": 5.4}, "PBEsol against r²SCAN": {"on_each_member's_sign": {"agree": 2, "disagree": 0}, "on_each_pair's_order": {"agree": 1, "disagree": 0}, "mean_difference": -0.035, "mean_absolute_difference_as_percent_of_the_mean_size": 0.0, "mean_absolute_difference_in_changes_between_members_as_percent_of_their_mean_size": 8.1}}}, {"quantity": "shift from the substrate's own line, of a surface atom that the species has changed, in eV", "methods_and_checks": ["Plane-wave PAW DFT in VASP 6.6.1, as the difference of total energies with and without a core hole, corrected on a surface for the hole's periodic images. Each functional takes the same structure, which r²SCAN+rVV10 in our DFT code relaxed, mostly from a learned potential's proposal. Each element's binding energies are tied to one measured line, so the functionals' agreement on their size shows little, and it's their changes between members that test them. The runs have a frozen core, and on our test molecules r²SCAN's 2p shifts of Al, Si, P and S were on average 6 to 7% larger than all-electron PySCF's, by up to 0.6 eV, and some metals' were off by as large a share or more. A small shift whose initial- and final-state parts nearly cancel can be off by a larger one. A member with unlike atoms of an element gives the sort that its note names. Unless the quantity names an element, that atom can be of another element from one member to the next, as the one that binds comes first. Outside metals each face has its own zero, its vacuum level, so a change of binding energy between faces includes that of their potentials, and spectra wouldn't show it as it stands. Members can differ in their site and coverage, and their own records have the known errors."], "members": [{"member": "1", "note": "3d5/2 of surface Zr bonded to 6 O, and to O of the species; its sort is unchecked against measurements", "r²SCAN": 0.28, "HSE06": 0.32, "PBEsol": 0.26}, {"member": "2", "note": "1s of surface O bonded to Zr, and to Zr of the species; its sort is unchecked against measurements", "r²SCAN": -0.84, "HSE06": -0.88, "PBEsol": -0.82}], "agreement": {"margin": 0.1, "all methods": {"on_each_member's_sign": {"agree": 2, "disagree": 0}, "on_each_pair's_order": {"agree": 1, "disagree": 0}}, "HSE06 against r²SCAN": {"on_each_member's_sign": {"agree": 2, "disagree": 0}, "on_each_pair's_order": {"agree": 1, "disagree": 0}, "mean_difference": 0.0, "mean_absolute_difference_as_percent_of_the_mean_size": 7.1, "mean_absolute_difference_in_changes_between_members_as_percent_of_their_mean_size": 7.1}, "PBEsol against r²SCAN": {"on_each_member's_sign": {"agree": 2, "disagree": 0}, "on_each_pair's_order": {"agree": 1, "disagree": 0}, "mean_difference": 0.0, "mean_absolute_difference_as_percent_of_the_mean_size": 3.6, "mean_absolute_difference_in_changes_between_members_as_percent_of_their_mean_size": 3.6}}}]}